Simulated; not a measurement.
{"formula": "GaSe2", "space_group": "P1", "property": "point defect", "of": {"defect": "I on Se's site", "site": ["Se", "1a", 0.4014, 0.4863, 0.4292]}, "method": {"name": "r²SCAN+rVV10 supercell at one k-point, searched from several starting structures in PBEsol, corrected for its size, and set against HSE06's band edges", "program": "VASP 6.6.1, with our DFT code for the band edges and the permittivity, and pydefect 0.10.1 for the correction"}, "notes": ["Charges from +1 to −1 were calculated, in a supercell of 48 atoms whose images lie 10.6 Å apart. There, at one mean-value k-point, away from Γ, VASP relaxed 13 defect structures with PBEsol, and then, with r²SCAN+rVV10, the best at each charge that the defect held. A relaxation stops, often at its first step in the second functional, once it is predicted to gain under 4 meV more in the first or 8 meV in the second, and that gain is counted. One that runs out of steps may have up to 50 meV left. The size correction (after Kumagai and Oba) uses a static permittivity of 8.3 to 17.6 by axis. Of three sites it is on the one that is lowest at a charge of +1, by 0.09 and 0.29 eV in PBEsol. Its other charges were started only there, and on another site its levels may differ. Of the four sites that Se has, only three were calculated.", "Only the nearest neighbours are listed, so longer bonds may be left out."], "caution": "Some of these results are doubtful; see the notes after them.", "values": {"host_band_gap_eV": 1.6, "stable_charges": [1, 0, -1], "transition_levels": [{"charges": "+1/0", "above_valence_band_eV": 0.62, "below_conduction_band_eV": 0.98}, {"charges": "0/-1", "above_valence_band_eV": 1.15, "below_conduction_band_eV": 0.45}], "formation_energy_with_fermi_level_at_valence_band_top_eV": {"+1": 1.08, "0": 1.7, "-1": 2.85}, "formation_energy_with_fermi_level_in_mid_gap_eV": 1.7, "growth_for_these_energies": {"favours_the_defect": "most", "chemical_potentials_from_elements_at_0_K_eV": {"I": -1.06, "Se": 0.0}, "in_equilibrium_with": ["the phases into which the crystal would decompose, in its place", "I₂ gas at 1000 K and 1 bar", "elemental Se"]}, "unpaired_electrons": {"+1": 0, "0": 1, "-1": 0}, "capture_of_a_carrier": {"charge_before": 1, "captures": "electron", "zero_phonon_line_eV": 0.98, "relaxation_energy_eV": 0.48, "mean_phonon_energy_meV": 21, "huang_rhys_factor": 22.9, "classical_barrier_to_nonradiative_capture_eV": 0.13, "emission_peak_if_radiative_eV": 0.5, "emission_width_at_300_K_eV": 0.38}}, "structure": {"cell": {"a": 3.849, "b": 6.041, "c": 6.901, "alpha": 69.54, "beta": 87.06, "gamma": 81.91}, "sites": [["Ga", "1a", 0, 0, 0], ["Ga", "1a", 0.324, 0.582, 0.739], ["Se", "1a", 0.1234, 0.9949, 0.6667], ["Se", "1a", 0.4014, 0.4863, 0.4292], ["Se", "1a", 0.4973, 0.8919, 0.2387], ["Se", "1a", 0.8427, 0.4184, 0.9709]], "relaxed_in": "r²SCAN+rVV10", "starting_structure": "a calculated one from the Alexandria database"}, "ground_state": {"method": "r²SCAN+rVV10", "program": "our DFT code", "energy_above_hull_meV_per_atom": 82, "magnetic_order": "none"}, "notes_on_the_results": {"notes": ["Aligned by the mean electrostatic potential, HSE06's valence-band top lies 0.31 eV below r²SCAN+rVV10's, and its conduction-band bottom 0.25 eV above r²SCAN+rVV10's, whose gap is 1.04 eV with the supercell's settings. Unless it is said below, a deep level stays put while those edges move, so its depth changes by that edge's shift.", "At a charge of +1, it has 1 Ga at 2.71 Å and 2 Se at 2.73 to 2.94 Å, where Se had 1 Ga at 2.40 Å and 1 Se at 2.41 Å, and lies 0.3 Å off the site. At a charge of 0, with one unpaired electron and 85% of the atoms' spin on one I and two Se, it has 1 Ga at 2.59 Å and 2 Se at 3.01 to 3.09 Å, where Se had 1 Ga at 2.40 Å and 2 Se at 2.41 to 3.16 Å, and lies 0.3 Å off the site. At a charge of −1, it has 1 Ga at 2.49 Å, where Se had 1 Ga at 2.40 Å and 1 Se at 2.41 Å (of which 1 Se is now 3.23 Å away), and lies 0.6 Å off the site, and one Se atom has moved 0.7 Å away from the defect's site.", "These energies put the crystal 82 meV per atom above its competing phases of other formulas, so it is taken as level with them, which narrows the chemical potentials' range or fixes them.", "At a charge of +1 the defect can capture an electron from the conduction-band bottom, which frees 0.98 eV. The atoms then move, by 4.7 amu^½ Å in mass-weighted distance, and give 0.48 eV to phonons, so the emission peaks at 0.50 eV. Of that relaxation, 0.06 eV is the correction for the cell's size, mostly for the ions' polarisation beyond it. The motion and its forces are only those within the cell. By the forces that set off that motion, the phonons' mean energy is 21 meV, and so the Huang–Rhys factor is 23. That makes the band 0.24 eV wide at half its height in the cold, and 0.38 eV at 300 K. The two states' parabolas cross 0.13 eV up, which is the classical barrier to capture without light. Any error in HSE06's gap passes into these energies. Stiff modes rule the phonons' mean energy, so the Huang–Rhys factor is a lower bound. In our tests in GaN, this method's emission peaks were 0.15 to 0.9 eV too low.", "I₂ is taken as no richer than at 1000 K and 1 bar, and all else is at 0 K. No growth is in equilibrium with so unstable a crystal. Its own atoms' chemical potentials are on average 0.08 eV higher than those that are used, and one element's may be many times that, which would shift the formation energies, but not the levels.", "The remaining notes are on the crystal's structure and ground state.", "At its size, the gap in r²SCAN+rVV10 is typically 20 to 40% too narrow, by our tests, and can be under half the real one."], "on_the_method": {"known_error": "Twenty donors' levels were 0.15 eV from measured ones on average, but the seven deeper than 0.1 eV were 0.4 off and the worst 1.4; formation energies were 0.5 eV off for Schottky and Frenkel pairs, nearly all in halides, and a like calculation of neutral oxygen vacancies was 0.8 eV off."}}, "run_times": {"this_property": ["Our DFT code, r²SCAN single point, 2 runs (6 atoms): 13 s (72 k-points) and 30 s (280 k-points) on 4 vCPUs (AMD EPYC).", "Our DFT code, r²SCAN single point with band energies, 3 runs (6 atoms, 72 k-points): from 17 s (bands at 75 k-points) to 27 s (bands at 216 k-points) on 4 vCPUs (AMD EPYC), summing to 66 s.", "Our DFT code, HSE06 single point with band energies (6 atoms, 112 k-points, bands at 4 k-points): 2.2 min on 16 vCPUs (AMD EPYC).", "Our DFT code, r²SCAN single point with band energies (6 atoms, 144 k-points, bands at 4 k-points): 24 s on 4 vCPUs (Intel Xeon).", "Our DFT code, r²SCAN DFPT Γ-point phonons, permittivity and Born charges with their ground state (6 atoms, 160 k-points, 576-point k-mesh for the density and further k-points of its own for the field's response): 1.9 min on 16 vCPUs (AMD EPYC).", "pydefect, finite-size charge corrections, 13 runs: 2 s each on 4 vCPUs (AMD EPYC), summing to 26 s.", "Its runs, timed or not, include those on the perfect crystal, and any on an element, but not those behind its hull of competing phases."]}}